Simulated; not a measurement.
{"formula": "SrCuScS3", "space_group": "P2_1/m", "property": "elastic stiffness", "method": {"name": "r²SCAN, from the stresses under strains of about 1% with the atoms relaxed, at 0 K", "program": "dft", "known_error": "In our tests of r²SCAN on semiconductors and insulators without moments, the bulk modulus was typically 6% from the measured one (167 crystals), and the shear modulus 4%, mostly too high (57)."}, "notes": ["The constants are the independent ones, in Voigt's notation, with x along a and y in the plane of a and b.", "The first three moduli are a polycrystal's, as Hill's means of Reuss's and Voigt's bounds, and they give the sound speeds and the Debye temperature. The hydrostatic bulk modulus is a single crystal's, in the limit of zero pressure. The minimum conductivity is Cahill's estimate of what vibrations alone would carry in the same solid fully disordered, at high temperature, and isn't the crystal's.", "An elastically stable crystal can still have unstable vibrations.", "The remaining notes are on the crystal's structure and ground state.", "r²SCAN puts Cu's and Ag's filled d levels too high, so such a compound's gap is typically 0.6 to 1.1 eV too narrow, and can close."], "caution": "The crystal's structure or ground state is in some doubt; see the notes after the results.", "structure": {"cell": {"a": 7.958, "b": 3.818, "c": 8.545, "beta": 105.77}, "sites": [["Sr", "2e", 0.2007, 0.25, 0.2438], ["Cu", "2e", 0.0856, 0.25, 0.5907], ["Sc", "2e", 0.6751, 0.25, 0.1612], ["S", "2e", 0.1097, 0.25, 0.8647], ["S", "2e", 0.5509, 0.25, 0.8436], ["S", "2e", 0.7725, 0.25, 0.4728]], "relaxed_in": "r²SCAN", "starting_structure": "a calculated one from the Open Quantum Materials Database"}, "values": {"bulk_modulus_GPa": 64.8, "shear_modulus_GPa": 38.5, "young_modulus_GPa": 96.4, "poisson_ratio": 0.25, "elastically_stable": true, "elastic_constants_GPa": {"C11": 90.2, "C12": 38.6, "C13": 46.5, "C22": 145, "C23": 33.4, "C33": 117, "C44": 37.1, "C55": 35.3, "C66": 49.3, "C15": -7.1, "C25": -0.5, "C35": 4.7, "C46": 0.0}, "density_g_per_cm3": 3.88, "hydrostatic_bulk_modulus_GPa": 64.1, "bulk_modulus_bounds_GPa": [64.1, 65.6], "shear_modulus_bounds_GPa": [37.0, 40.0], "universal_anisotropy_index": 0.43, "bulk_over_shear_modulus": 1.68, "young_moduli_along_x_y_z_GPa": [64.9, 127, 90.0], "linear_compressibilities_along_x_y_z_per_TPa": [7.13, 3.94, 4.54], "longitudinal_sound_speed_km_per_s": 5.47, "transverse_sound_speed_km_per_s": 3.15, "mean_sound_speed_km_per_s": 3.49, "debye_temperature_K": 378, "minimum_lattice_thermal_conductivity_W_per_m_K": 0.86}, "ground_state": {"method": "r²SCAN", "program": "dft", "energy_above_hull_meV_per_atom": 16, "magnetic_order": "none"}, "notes_on_the_results": {"notes": ["The remaining notes are on the crystal's structure and ground state.", "The crystal lies 16 meV per atom above another structure of this formula, one from Alexandria in space group Cmcm."]}, "run_times": {"this_property": ["r²SCAN relaxation in a fixed cell for the elastic constants, 9 runs (12 atoms, 210 k-points): from 13 s (2 steps) to 34 s (4 steps) on 16 vCPUs, summing to 3.7 min."]}}